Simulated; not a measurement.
{"formula": "RbZn2(HPO4)(PO4)", "space_group": "P-1", "property": "point defect", "of": {"defect": "Li on Zn's site", "site": ["Zn", "2i", 0.3094, 0.3887, 0.8883]}, "method": {"name": "HSE06 supercell at one k-point, with the atoms held where r²SCAN left them after a search in PBEsol, and corrected for its size", "program": "VASP 6.6.1, with our DFT code for the band gap and the permittivities, and pydefect 0.10.1 for the correction", "known_error": "Only two deep acceptors' levels were checked, which were 0.06 and 0.13 eV deeper than measured; it binds localised holes less deeply than our study in r²SCAN, by up to 2 eV in the widest gaps."}, "notes": ["Only the nearest neighbours are listed, so longer bonds may be left out.", "The remaining notes are on the crystal's structure and ground state.", "The gap in r²SCAN is typically 20 to 30% too narrow, by our tests."], "caution": "Some of these results are doubtful; see the notes after them.", "structure": {"cell": {"a": 5.237, "b": 8.87, "c": 9.76, "alpha": 75.36, "beta": 77.3, "gamma": 73.74}, "sites": [["Rb", "2i", 0.2079, 0.2064, 0.3213], ["Zn", "2i", 0.1144, 0.1166, 0.7734], ["Zn", "2i", 0.3094, 0.3887, 0.8883], ["H", "2i", 0.44, 0.5797, 0.5963], ["P", "2i", 0.17, 0.7443, 0.9506], ["P", "2i", 0.3876, 0.7471, 0.3862], ["O", "2i", 0.0282, 0.2686, 0.9021], ["O", "2i", 0.0706, 0.9046, 0.8528], ["O", "2i", 0.0849, 0.7971, 0.3863], ["O", "2i", 0.1475, 0.6116, 0.8823], ["O", "2i", 0.4285, 0.6951, 0.5493], ["O", "2i", 0.4557, 0.7265, 0.9757], ["O", "2i", 0.4732, 0.3983, 0.6844], ["O", "2i", 0.4834, 0.1119, 0.6801]], "relaxed_in": "r²SCAN", "starting_structure": "a measured one from the Crystallography Open Database"}, "values": {"host_band_gap_eV": 5.96, "stable_charges": [0, -1], "further_charges_may_be_stable": true, "transition_levels": [{"charges": "0/-1", "above_valence_band_eV": 0.98, "below_conduction_band_eV": 4.98}]}, "ground_state": {"method": "r²SCAN", "program": "our DFT code", "energy_above_hull_meV_per_atom": 0, "magnetic_order": "none"}, "notes_on_the_results": {"notes": ["Charges from +1 to −1 were calculated, in a supercell of 84 atoms whose images lie 11.4 Å apart. There, at one mean-value k-point, away from Γ, VASP relaxed ten defect structures with PBEsol, and then, with r²SCAN, the best at each charge that the defect held. A relaxation stops, often at its first step in the second functional, once it is predicted to gain under 4 meV more in the first or 8 meV in the second, and that gain is counted. One that runs out of steps may have up to 50 meV left. The size correction (after Kumagai and Oba) uses a static permittivity of 5.0 to 5.9 by axis. Of two sites it is on the one that is lowest at a charge of −1, by 0.15 eV in PBEsol. Its other charges were started only there, and on another site its levels may differ.", "VASP then ran HSE06 on two of the defect's structures and on the perfect cell, with the atoms held. Those are the states that were stable in r²SCAN or might become so, and the hybrid hasn't tested any other charge. The valence-band top is the perfect cell's highest level, moved by r²SCAN's step from its k-point to the true top, and the gap of 6.0 eV is HSE06's by our DFT code.", "As the Fermi level rises through the gap, the defect's charge goes from 0 to −1. (0/−1) lies 0.98 eV above the valence-band top and 4.98 eV below the conduction-band bottom. No positive state was found to be stable in the gap (but no starting structure put a second hole into the first one's distortion).", "Counting from the valence-band top, the study from r²SCAN's energies, in the same gap, has (0/−1) at 2.00 eV. That study's energy at a charge of 0 isn't plain r²SCAN's, whose self-interaction tends to spread a carrier. The trapped hole's energy is taken from its orbital, as calculated in the same structure without that carrier.", "At a charge of −1, it has 4 O at 1.89 to 2.04 Å, where Zn had 4 O at 1.91 to 2.01 Å. At a charge of 0, with one unpaired electron and 64% of the atoms' spin on one O, it has 4 O at 1.83 to 2.09 Å, where Zn had 4 O at 1.91 to 2.01 Å, and lies 0.3 Å off the site.", "With self-interaction taken out, the study in r²SCAN traps a hole 2.00 eV from the valence-band top, at a charge of 0. Methods can differ by half an eV or more on such a carrier, even on one structure.", "HSE06 often makes so wide a gap too narrow, by a few tenths of an eV or, in the widest, by over 2 eV, so levels may lie further from one edge or both than is given, and one just inside the true gap may be missed."]}, "run_times": {"this_property": ["Our DFT code, r²SCAN single point (28 atoms, 24 k-points): 17 s on 4 vCPUs (AMD EPYC).", "Our DFT code, HSE06 single point with band energies (28 atoms, 18 k-points, bands at 1 k-point): 3.2 min on 16 vCPUs (AMD EPYC).", "Our DFT code, r²SCAN single point with band energies (28 atoms, 56 k-points, bands at 4 k-points): 9 s on 16 vCPUs (AMD EPYC).", "Our DFT code, r²SCAN DFPT Γ-point phonons, permittivity and Born charges with their ground state (28 atoms, 24 k-points, further k-points of its own for the field's response): 86 s on 16 vCPUs (AMD EPYC).", "pydefect, finite-size charge corrections, 20 runs: 2 to 4 s each on 4 vCPUs (AMD EPYC), summing to 61 s.", "Its runs, timed or not, include those on the perfect crystal, and the semilocal search for the defect's structures."]}}